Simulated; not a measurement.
{"material": "amorphous Sn₈₀Hf₂₀ oxide", "family": "amorphous oxide semiconductors", "design": {"base": "Sn", "second": "Hf", "second_percent": 20, "third": null, "third_percent": 0, "fourth": null, "fourth_percent": 0}, "nominal_atomic_percent": {"Hf": 6.67, "O": 66.67, "Sn": 26.67}, "method": "The learned potential PET-MAD-S 1.6 cooled 6 melts of about 102 atoms (starting temperature 3400 to 3800 K) at 76 to 83 K/ps, with its pressure corrected to DFT's, to 45% of their starting temperature, and then to 300 K in a few ps. r²SCAN+rVV10 then relaxed each glass's atoms and volume at 0 K. Springs kept the hot anions from pairing. So fast a quench leaves more disorder than a real glass has, and the composition may really crystallise or unmix. VASP then calculated the cells in r²SCAN+rVV10 at one k-point, without spin. A cell counts as relaxed if no force is over 0.15 eV/Å. A learned potential proposes how the ions follow a strain or a field, and directions in which it slides are pinned. That can leave one cell's modulus a fifth too high. The moduli are Voigt's averages, an upper bound. Neighbours are counted within 1.32 times the cation's usual distance to its three nearest anions, and their means are over the cations. The mean bond length averages each kind of bond's median. The formation energy is from the elements' crystals and molecules, whose runs had their own cutoff and k-meshes, with no correction. The electrons' responses are plain r²SCAN's. ε∞ is from our DFT code, by perturbation theory on a 3×3×3 mesh, with the cells as VASP had relaxed them. The ions' part of κ is VASP's, with Born charges from a finite field at one k-point. The spectrum is VASP's, of independent electrons on a 3×3×3 mesh, with the empty bands raised by HSE06's shift. Tauc's line is fitted where α is 30,000 to 200,000 per cm, and no gap is given where it ends well below the cells' lowest transitions. The index is at 633 nm, from our DFT code's ε∞, with that spectrum's dispersion.", "check_against_measurements": {"summary": "Against measurements on dense films and bulk glasses of oxides and oxynitrides, this method's mean error, and its root-mean-square error in a change, were: density 1% low and 5% (45 cases); Young's modulus 18% low and 21% (29 cases); index 1% high and 3% (34 cases); dielectric constant κ 3% low and 37% (76 cases); Tauc gap 13% low and 23% (31 cases, and 1 with no value). Over amorphous materials of all sorts, they were 1% high and 2% for 50 bond lengths, and 1% high and 13% for 53 coordination numbers. No formation energy or thermal conductivity was compared. Those cases had ε∞ from VASP's finite field at one k-point, so the index and κ with our DFT code's ε∞ haven't been compared with measurements.", "properties": {"density": {"bar": "met", "least_change_taken_as_resolved": "12%"}, "Young's modulus": {"bar": "missed, with an error in a change of 21% (23% among films), against a bar of 11% and 64% for predicting no change", "least_change_taken_as_resolved": "26%"}, "refractive index": {"bar": "missed, with an error in a change of 4.1% among films, against a bar of 3.5% and 19% for predicting no change", "least_change_taken_as_resolved": "7%"}, "dielectric constant κ": {"bar": "missed, with an error in a change of 37% (45% among films), against a bar of 15% and 90% for predicting no change", "least_change_taken_as_resolved": "57%"}, "mean bond length": {"bar": "missed, with an error in a change of 2.7% among films, against a bar of 2% and 22% for predicting no change", "least_change_taken_as_resolved": "4%"}, "mean coordination number": {"bar": "missed, with an error in a change of 13% (15% among films), against a bar of 10% and 69% for predicting no change", "least_change_taken_as_resolved": "17%"}}}, "density_g_per_cm3": {"mean": 7.12, "standard_error": 0.066, "cells": 6}, "youngs_modulus_gpa": {"mean": 137.79, "standard_error": 5.02, "cells": 6}, "refractive_index": {"mean": 2.111, "standard_error": 0.01, "cells": 4}, "static_dielectric_constant": {"mean": 15.186, "standard_error": 0.533, "cells": 4}, "tauc_gap_ev": {"mean": 2.765, "standard_error": 0.062, "cells": 4}, "mean_coordination": {"mean": 5.97, "standard_error": 0.067, "cells": 6}, "mean_bond_length_angstrom": {"mean": 2.079, "standard_error": 0.005, "cells": 6}, "formation_energy_ev_per_atom": {"mean": -2.133, "standard_error": 0.01, "cells": 6}, "reuss_lower_bound_on_youngs_modulus_gpa": 126.457, "neighbours": {"Hf": {"O": {"number": 6.488, "median_distance_angstrom": 2.121}}, "O": {"Hf": {"number": 0.655, "median_distance_angstrom": 2.121}, "Sn": {"number": 2.33, "median_distance_angstrom": 2.067}}, "Sn": {"O": {"number": 5.84, "median_distance_angstrom": 2.067}}}, "spectrum": {"note": "Near and below the gap it includes the defect states that so fast a quench leaves.", "photon_energy_ev": [1.8, 2.3, 2.8, 3.3, 3.8, 4.3, 4.8, 5.3, 5.8], "epsilon_2": [0.0, 0.0, 0.01, 0.126, 0.425, 0.748, 1.07, 1.36, 1.655]}, "notes_on_the_results": {"remarks": ["HSE06's highest filled and lowest empty levels at Γ, which may be a defect's, lie 2.48, 2.88, 2.85, 2.48 eV apart in the cells. It puts the six levels on each side of the gap 1.12 eV further apart, on average, than r²SCAN does.", "Tauc's line is fitted to the cells' mean r²SCAN spectrum of independent electrons, raised by that much, where α is 30,000 to 200,000 cm⁻¹. α first reaches 10,000 cm⁻¹ at 3.35 eV and 100,000 cm⁻¹ at 4.70 eV.", "The cells' own indices are 2.132, 2.123, 2.086, 2.101, and those cells' mean density is 7.133 g/cm³."]}, "run_times": ["melt and quench on the learned potential PET-MAD-S 1.6, 6 runs (99 to 102 atoms): 2,344 to 3,957 s each on 16 vCPUs (AMD EPYC, Intel Xeon).", "r²SCAN response to a field in our DFT code, 4 runs (99 to 102 atoms): 30 to 41 s each on one H100."]}